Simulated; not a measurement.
{"formula": "Cd2SnGeP4", "space_group": "I-4", "property": "infrared spectrum", "method": {"name": "r²SCAN, from the harmonic vibrations at Γ and the Born charges", "program": "dft", "known_error": "In our tests of r²SCAN on 200 measured infrared and Raman lines of 41 crystals, half of the frequencies were within 1.6% and nine in ten within 7%, soft ones worst, but no intensity was compared with a measurement."}, "notes": ["By symmetry, the optical modes are 3A, seen in Raman spectra alone; and 6B + 6E, seen in both Raman and infrared spectra.", "The lines are at their harmonic, transverse frequencies. Stability away from Γ wasn't calculated. Only some are described one by one, mostly the strongest. Intensities are areas, averaged over directions and for a mole of the formula as it's written. A relative one has the largest as 100. Brackets give the direction of the field that is absorbed. Only the main shares of the kinetic energy are given. A line with no motion named may still stretch bonds.", "The values leave out spin–orbit coupling."], "values": {"infrared_active_lines": 12, "strongest_line_cm-1": 320, "its_intensity_km_per_mol": 875, "total_intensity_km_per_mol": 2590, "highest_polar_longitudinal_frequency_cm-1": 377, "lines": [{"frequency_cm-1": 62, "symmetry": "E (⊥ c)", "relative_intensity": 0, "raman_active": true, "kinetic_energy": "Cd 76%"}, {"frequency_cm-1": 163, "symmetry": "E (⊥ c)", "relative_intensity": 9, "raman_active": true, "kinetic_energy": "Ge 38%, Cd 35%, Sn 17%"}, {"frequency_cm-1": 278, "symmetry": "E (⊥ c)", "relative_intensity": 38, "raman_active": true, "kinetic_energy": "P 86%"}, {"frequency_cm-1": 279, "symmetry": "B (∥ c)", "relative_intensity": 61, "raman_active": true, "kinetic_energy": "P 82%"}, {"frequency_cm-1": 320, "symmetry": "E (⊥ c)", "relative_intensity": 100, "raman_active": true, "kinetic_energy": "P 78%"}, {"frequency_cm-1": 356, "symmetry": "E (⊥ c)", "relative_intensity": 54, "raman_active": true, "kinetic_energy": "P 78%, Ge 20%", "motion": "stretches Ge–P"}, {"frequency_cm-1": 366, "symmetry": "B (∥ c)", "relative_intensity": 31, "raman_active": true, "kinetic_energy": "P 82%, Ge 15%", "motion": "stretches Ge–P"}], "all_absorbing_lines_cm-1": [62, 79, 83, 105, 163, 197, 278, 279, 320, 349, 356, 366], "their_relative_intensities": [0, 0, 0, 1, 9, 2, 38, 61, 100, 0, 54, 31]}, "structure": {"cell": {"a": 5.844, "c": 11.229}, "sites": [["Cd", "2a", 0, 0, 0], ["Cd", "2c", 0, 0.5, 0.25], ["Sn", "2b", 0, 0, 0.5], ["Ge", "2d", 0, 0.5, 0.75], ["P", "8g", 0.2293, 0.2649, 0.6309]], "relaxed_in": "r²SCAN", "starting_structure": "a calculated one from the Open Quantum Materials Database"}, "ground_state": {"method": "r²SCAN", "program": "dft", "energy_above_hull_meV_per_atom": 4, "magnetic_order": "none"}, "notes_on_the_results": {"notes": ["The Born charges, as means over directions and each element's atoms, are 2.05 for Cd, 2.66 for Sn, 2.32 for Ge and −2.27 for P.", "The remaining notes are on the crystal's structure and ground state.", "At its size, the gap in r²SCAN is typically 20 to 40% too narrow, by our tests, and can be under half the real one."]}, "run_times": {"this_property": ["r²SCAN DFPT Γ-point phonons, permittivity and Born charges with their ground state (8 atoms, 128 k-points, 1,152-point k-mesh for the field's response in a reduced basis): 7.2 min on 16 vCPUs (AMD EPYC)."]}}